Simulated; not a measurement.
{"formula": "CuInTe2", "space_group": "P-4m2", "property": "lattice thermal conductivity", "of": {"temperature_K": 300}, "method": {"name": "the phonons' Boltzmann equation with three-phonon, four-phonon and isotope scattering, and wave-like tunnelling between branches, on forces from r²SCAN+rVV10", "program": "The DFT code, phono3py 4.13 and FourPhonon 1.3, with our own scripts for the force constants", "known_error": "In our test of r²SCAN near 300 K on 44 crystals that are bonded in three dimensions, it lay typically 13% above single crystals' measured values and 50% above polycrystals', and one in ten was off by a factor of 2."}, "notes": ["The crystal is taken as perfectly ordered, and any mixing of its elements on one kind of site, as in a solid solution, would usually lower the conductivity, and greatly if their masses differ widely.", "The conductivity is a mean over directions, for the perfect lattice as it is at 0 K, whether or not that survives to this temperature.", "The force constants were fitted to the forces in 128 randomly displaced supercells, with Born charges found by perturbation theory with r²SCAN.", "The strongest bonds set the cubic forces' share, which says little of a loosely held atom.", "The carriers' medians are weighted by the heat that each mode carries, and that of the free path needn't be the product of the other two. These medians follow whichever modes still carry the heat, so more scattering can raise them.", "Branches are counted from the lowest at each wavevector.", "The phonons' mesh has 3,757 wavevectors, and a listed mode's share of the heat is that of all its equivalent wavevectors together. The modes nearest Γ also stand for the longer waves that the mesh misses, so their shares, and those of the lowest frequencies, depend on the mesh. The four-phonon rates are sampled at random, so the lifetime and share of a mode that is scattered mostly that way can be far off.", "Tunnelling between branches is in the conductivity, and is left out of the shares of the heat and of the medians.", "The grains' walls are taken to scatter every phonon. The values by axis within one grain have the bulk crystal's tunnelling.", "Wavevectors q are in the reciprocal axes of the conventional cell.", "The values leave out spin–orbit coupling.", "The remaining notes are on the crystal's structure and ground state.", "The ground state's two gaps alone don't show whether spin–orbit coupling has inverted the bands.", "r²SCAN+rVV10 puts Cu's and Ag's filled d levels too high, so such a compound's gap is typically 0.6 to 1.1 eV too narrow, and can close.", "With spin–orbit coupling a gap in r²SCAN+rVV10 is usually too narrow, unless the bands are inverted, so it needn't be nearer the real one than the gap without."], "caution": "Some of these results are doubtful; see the notes after them.", "structure": {"cell": {"a": 4.39, "c": 6.194}, "sites": [["Cu", "1a", 0, 0, 0], ["In", "1c", 0.5, 0.5, 0.5], ["Te", "2g", 0, 0.5, 0.217]], "relaxed_in": "r²SCAN+rVV10", "starting_structure": "a calculated one from the Materials Project"}, "values": {"conductivity_W_per_m_K": 8.3, "conductivity_by_axis_W_per_m_K": {"a": 8.9, "b": 8.9, "c": 7.0}, "isotopically_pure_conductivity_W_per_m_K": 8.4, "conductivity_in_100_nm_grains_W_per_m_K": 4.2, "conductivity_by_axis_within_one_100_nm_grain_W_per_m_K": {"a": 4.7, "b": 4.7, "c": 3.2}, "frequency_below_which_heat_is_carried_in_100_nm_grains_cm-1": {"50%": 46, "90%": 88}, "percent_of_heat_by_the_lowest_three_branches_in_100_nm_grains": 66, "lattice_thermal_diffusivity_mm2_per_s": 6.1, "isochoric_heat_capacity_MJ_per_m3_K": 1.35, "heat_carriers": {"median_free_path_nm": 92, "median_speed_km_per_s": 1.8, "median_lifetime_ps": 53, "percent_of_heat_capacity_that_carries_half_the_heat": 1.7}, "frequency_below_which_heat_is_carried_cm-1": {"50%": 34, "90%": 69}, "percent_of_heat_by_frequency_cm-1": {"0 to 10": 8, "10 to 20": 18, "20 to 30": 17, "30 to 40": 20, "40 to 50": 12, "50 to 60": 10, "60 to 70": 6, "70 to 80": 3, "80 to 90": 2, "over 90": 5}, "percent_of_heat_by_branch": {"1": 28, "2": 28, "3": 23, "4": 8, "5": 11, "6": 1, "7 to 12": 2}, "modes_that_carry_the_most_heat": [{"branch": 3, "at": "q = (1/17, 0, 0)", "equivalent_wavevectors": 4, "frequency_cm-1": 17, "speed_km_per_s": 3.7, "lifetime_ps": 230, "percent_of_heat": 2.8}, {"branch": 3, "at": "q = (1/17, 0, 1/13)", "equivalent_wavevectors": 8, "frequency_cm-1": 24, "speed_km_per_s": 3.9, "lifetime_ps": 100, "percent_of_heat": 2.2}, {"branch": 2, "at": "q = (1/17, 0, 1/13)", "equivalent_wavevectors": 8, "frequency_cm-1": 11, "speed_km_per_s": 1.8, "lifetime_ps": 460, "percent_of_heat": 2.1}, {"branch": 2, "at": "q = (1/17, 0, 0)", "equivalent_wavevectors": 4, "frequency_cm-1": 10, "speed_km_per_s": 2.1, "lifetime_ps": 510, "percent_of_heat": 2.1}, {"branch": 1, "at": "q = (1/17, 0, 1/13)", "equivalent_wavevectors": 8, "frequency_cm-1": 10, "speed_km_per_s": 1.6, "lifetime_ps": 450, "percent_of_heat": 1.6}, {"branch": 3, "at": "q = (1/17, 1/17, 1/13)", "equivalent_wavevectors": 8, "frequency_cm-1": 28, "speed_km_per_s": 3.5, "lifetime_ps": 100, "percent_of_heat": 1.6}, {"branch": 1, "at": "q = (1/17, 0, 0)", "equivalent_wavevectors": 4, "frequency_cm-1": 6, "speed_km_per_s": 1.4, "lifetime_ps": 840, "percent_of_heat": 1.5}, {"branch": 1, "at": "q = (1/17, 1/17, 1/13)", "equivalent_wavevectors": 8, "frequency_cm-1": 11, "speed_km_per_s": 1.7, "lifetime_ps": 390, "percent_of_heat": 1.4}], "heat_capacity_weighted_anharmonic_linewidth_percent_of_frequency": 1.5, "cubic_forces_at_classical_thermal_displacements_percent_of_harmonic": 21, "four_phonon_percent_of_heat_carrying_phonons_scattering": 20, "tunnelling_percent_of_conductivity": 1}, "measured": ["Measured on CuInTe2 (chalcopyrite, I-42d): thermal conductivity 4.9 W/(m K) (300 K).", "Measured on CuInTe2 (I-42d): thermal conductivity 4.4 W/(m K) (polycrystal, 98% dense, 300 K, absolute steady-state method)."], "ground_state": {"method": "r²SCAN+rVV10", "program": "dft", "energy_above_hull_meV_per_atom": 0, "magnetic_order": "none"}, "notes_on_the_results": {"notes": ["The conductivity would be 28% higher without four-phonon scattering, and 2% lower in the relaxation-time approximation.", "Our own correction for the longest sound waves, which phono3py's mesh samples poorly, gives 9% of the conductivity.", "By the fitted force constants, the lowest optical mode at Γ is 45 cm⁻¹, moving the atoms mostly perpendicular to c, with 49% of its kinetic energy on Te, 27% on In and 23% on Cu; and the lowest mode of the waves that double the cell, at R, is 34 cm⁻¹, moving the atoms mostly perpendicular to c, with 52% of its kinetic energy on In and 48% on Te. Under 40 cm⁻¹ the fit can be off by tens of cm⁻¹, and can hide a weak instability.", "A separate calculation of its harmonic spectrum, by frozen waves, found no imaginary mode at its own wavevectors."]}, "run_times": {"this_property": ["Drawing of randomly displaced supercells: 1 s on 4 vCPUs (AMD EPYC).", "r²SCAN+rVV10 single point, 132 runs: from 9 s (16 atoms, 3×3×3 k-mesh) to 69 s (32 atoms, 4×4×4 k-mesh) on 16 vCPUs (AMD EPYC), summing to 50 min.", "r²SCAN DFPT permittivity and Born charges with their ground state (4 atoms, 288 k-points, 3,072-point k-mesh for the density and further k-points of its own for the field's response): 97 s on 4 vCPUs (AMD EPYC).", "phono3py and FourPhonon, phonon Boltzmann transport with three-phonon scattering and randomly sampled four-phonon processes, after a fit of force constants to given forces (4 atoms, 3,757 three-phonon q-points): 2.2 min on 16 vCPUs (AMD EPYC).", "Together these used 14 vCPU-hours."]}}